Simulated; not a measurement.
{"material": "amorphous SiO₂/largely crystalline HfO₂ with an oxide layer of 50% Mg and 50% Zr", "family": "dipole layers between amorphous silica and largely crystalline hafnia", "design": {"dopant": "Zr", "codopant": "Mg", "share": 50}, "added_cations_1e14_per_cm2": {"Mg": 3.63, "Zr": 3.63}, "method": "Learned potentials made this structure. NEP89 quenched the two films, and PET-MAD relaxed them, and then, with every mass set to 25 u, melted the middle of the stack at 5000 K, held it at 3200 K for 4.5 ps, cooled it to 1400 K in 9 ps and then to 100 K, and relaxed it. r²SCAN at 500 eV (PAW, Γ point, dipole correction) then relaxed it for up to 12 steps, towards 0.12 eV/Å. Atoms tagged 0 stayed where the potentials put them, and those tagged 2 moved as one body. The undoped stacks' and crystalline oxides' values were calculated beforehand in the DFT code, with the same PAW files. A threshold shift is the vacuum step of a blank, which is the same stack with a layer of HfO₂, less this stack's.", "check_against_measurements": "This method missed its check: for six elements, differences between mean shifts were 0.32 V off, where 0.25 was allowed and predicting no change gives 0.44. That supports a large change's direction, and not its size. The other quantities are unchecked. No measured shift was compared for Zr.", "limits": "There is no silicon channel, gate metal or fixed charge, and the layer was put at the interface by hand. The potentials have no explicit long-range electrostatics. PET-MAD's energies favour large dipoles more than r²SCAN's do, so it probably exaggerates differences between layers. The slab's free faces can set its gap. The melt's height is fixed by an assumed volume for each oxide, which the added thickness mostly repeats.", "note": "This is one small glass. Its step scatters from glass to glass by 0.6 to 1.2 V, depending on the layer, so only the mean of many is a prediction. A state's shares are as the DFT code divides it among the atoms, and another division would give other shares.", "zero_of_the_shifts": "The blank only adds HfO₂ to HfO₂, which should shift nothing, yet its vacuum step lies 0.26 ± 0.05 V from that of the stack with no layer, for an unknown cause. So the zero of these shifts is unsure by about that much, and those from the blank were mostly more negative than the measured ones. This layer's mean shift is negative from the blank and positive from the stack with no layer, so the calculation doesn't show which way it moves a threshold.", "threshold_shift_of_all_cells_V": {"mean": -0.186, "standard_error": 0.068, "cells": 127, "mean_from_the_stack_with_no_layer": 0.075}, "r2SCAN": {"vacuum_step_hafnia_less_silica_eV": -1.582, "slab_gap_eV": 4.494, "highest_filled_state_shares": {"O": 0.95, "Si": 0.0, "Hf": 0.05, "Mg": 0.0, "Zr": 0.0}, "lowest_empty_state_shares": {"O": 0.48, "Si": 0.02, "Hf": 0.24, "Mg": 0.05, "Zr": 0.21}, "threshold_shift_V": -0.323, "largest_force_left_eV_per_angstrom": 0.102, "dopants": {"Mg": {"effective_coordination_number": 4.04, "oxygen_bond_angstrom": 2.068, "share_of_its_oxygens_on_Si": 0.69, "share_of_its_oxygens_on_Hf": 0.5}, "Zr": {"effective_coordination_number": 4.95, "oxygen_bond_angstrom": 2.077, "share_of_its_oxygens_on_Si": 0.36, "share_of_its_oxygens_on_Hf": 0.68}}, "Si_O_Si_bridges": 39, "oxygens_on_one_Si": 18, "O_O_bonds": 0}, "structure_from_the_learned_potentials": {"cell_angstrom": [10.5, 10.5, 29.0], "elements": "O O O O O Si O Si O O O O Si O Si O Si O Si O O O O Si O Si Si Si O Si O O O Si O Si Si O Si Si O O Si O O Si O Si O O O O O O O Si Si O O O O Si O O O O O O Si O O Si O Hf O O O O Hf Hf O O Hf O O Hf O O Hf O Hf O O O O O Hf O Hf O O O O O O O Hf O O O Hf Hf Hf O O Hf O Hf Hf O O O Hf Hf Hf O O O O O O Hf Hf Hf O O Hf O O O O O O Hf O Mg Mg O O Zr Zr Mg Mg O O O O Zr O O O O Zr O", "tags": "00010111010101100110000000010110111000000010110111001100010111111011110112222121121122112121222212112222122121122112121222111122211211121111121211111111111111111111", "positions_angstrom": [[1.98, 3.914, 8.155], [7.871, 2.614, 8.273], [5.545, 5.747, 6.777], [5.016, 7.729, 10.365], [4.013, 0.08, 6.197], [2.346, 0.746, 12.53], [5.996, 5.369, 10.259], [1.932, 5.412, 11.382], [9.98, 6.447, 5.395], [7.506, 9.541, 13.49], [4.756, 4.007, 8.545], [3.794, 10.325, 17.708], [0.583, 4.335, 8.885], [6.018, 9.992, 11.043], [1.529, 3.485, 13.924], [0.914, 9.46, 9.135], [7.845, 2.907, 6.658], [3.375, 5.217, 10.66], [2.152, 10.405, 9.736], [8.814, 4.104, 6.137], [8.344, 1.584, 5.823], [6.611, 7.559, 8.454], [1.002, 4.284, 5.741], [5.262, 9.753, 6.813], [1.362, 9.98, 6.621], [8.335, 0.04, 6.345], [10.143, 5.045, 6.236], [0.474, 8.888, 16.166], [5.351, 8.254, 6.19], [5.732, 7.379, 14.934], [1.819, 1.939, 13.479], [2.798, 0.661, 8.449], [1.664, 6.887, 11.998], [6.402, 6.952, 10.015], [4.055, 0.977, 12.573], [9.176, 7.733, 6.034], [5.084, 4.227, 6.975], [10.095, 8.07, 7.33], [2.203, 3.553, 6.567], [0.196, 9.522, 7.686], [6.27, 3.27, 6.407], [4.989, 9.603, 8.4], [4.878, 2.405, 12.27], [9.394, 0.018, 7.6], [8.767, 0.845, 10.027], [4.675, 4.436, 10.076], [2.123, 1.965, 6.262], [8.39, 8.543, 14.466], [10.044, 9.35, 11.968], [8.836, 1.492, 12.665], [6.756, 10.362, 6.684], [8.835, 9.25, 5.416], [0.24, 8.071, 17.615], [6.829, 2.426, 18.067], [10.26, 2.956, 9.057], [2.582, 0.539, 6.849], [6.294, 7.138, 6.907], [3.372, 9.59, 10.414], [7.734, 7.048, 6.226], [0.05, 3.611, 14.605], [8.217, 3.272, 10.764], [7.925, 2.762, 12.272], [6.438, 2.037, 12.489], [9.509, 9.253, 15.463], [1.766, 0.891, 10.994], [10.331, 5.324, 7.838], [4.697, 2.969, 10.786], [0.802, 5.112, 10.262], [8.82, 2.371, 9.534], [4.421, 3.554, 13.276], [3.7, 4.014, 6.159], [4.927, 9.307, 10.005], [5.233, 2.351, 20.004], [1.804, 7.33, 22.077], [5.301, 0.648, 23.605], [0.053, 0.961, 21.778], [5.3, 3.455, 23.543], [8.839, 4.858, 19.495], [8.804, 2.08, 22.072], [5.286, 1.104, 18.391], [7.25, 7.794, 15.351], [1.801, 0.648, 23.6], [3.522, 3.701, 19.478], [0.294, 5.388, 17.892], [5.305, 8.708, 23.551], [5.304, 7.332, 22.081], [5.013, 6.457, 16.088], [1.858, 10.144, 19.541], [3.554, 9.996, 23.176], [1.838, 4.912, 19.85], [0.055, 9.998, 23.174], [6.308, 3.714, 15.431], [3.553, 0.962, 21.785], [8.804, 5.895, 23.602], [5.299, 5.894, 23.604], [7.057, 8.74, 21.6], [8.39, 3.629, 15.249], [0.053, 6.214, 21.782], [0.162, 3.744, 19.441], [5.204, 7.591, 19.885], [1.802, 5.894, 23.598], [3.553, 6.215, 21.782], [1.8, 3.455, 23.537], [7.053, 6.216, 21.789], [8.943, 5.206, 16.214], [3.547, 3.484, 21.587], [0.051, 4.744, 23.167], [3.48, 5.182, 17.936], [0.053, 8.735, 21.596], [3.434, 7.769, 17.838], [0.746, 8.226, 13.076], [3.549, 4.744, 23.168], [5.302, 2.08, 22.076], [8.896, 2.376, 19.754], [1.786, 7.663, 19.951], [7.055, 9.998, 23.18], [1.795, 2.322, 19.929], [1.802, 2.08, 22.069], [7.053, 8.99, 19.455], [1.806, 8.706, 23.546], [8.802, 3.456, 23.541], [0.048, 3.486, 21.584], [1.915, 6.398, 18.436], [3.578, 9.04, 19.468], [10.435, 9.163, 19.484], [8.68, 10.142, 19.75], [7.051, 3.489, 21.59], [7.053, 0.965, 21.791], [8.805, 8.707, 23.554], [4.818, 8.707, 14.634], [3.61, 2.332, 17.962], [7.051, 4.745, 23.173], [7.013, 3.787, 19.486], [8.563, 1.163, 18.078], [8.954, 7.61, 19.767], [8.808, 0.649, 23.602], [5.272, 6.329, 18.242], [5.244, 4.867, 19.726], [0.688, 2.784, 17.714], [9.195, 7.411, 13.599], [8.762, 2.041, 16.297], [3.562, 8.738, 21.595], [8.04, 4.1, 13.199], [8.804, 7.334, 22.082], [5.836, 6.214, 13.769], [5.492, 9.844, 13.004], [3.362, 9.042, 16.149], [1.607, 10.055, 16.37], [5.293, 10.141, 19.809], [8.649, 6.214, 17.999], [4.749, 4.622, 14.885], [0.721, 4.19, 16.349], [7.749, 6.142, 12.666], [6.948, 10.402, 17.876], [6.903, 5.134, 17.924], [10.384, 0.24, 18.096], [7.011, 7.587, 18.02], [1.834, 1.043, 18.03], [2.514, 4.08, 15.137], [2.056, 9.784, 13.124], [7.584, 7.24, 11.05], [1.228, 7.911, 15.087], [8.4, 10.272, 11.649], [1.706, 4.363, 12.582]]}, "structure_after_r2SCAN": {"cell_angstrom": [10.5, 10.5, 29.0], "elements": "O O O O O Si O Si O O O O Si O Si O Si O Si O O O O Si O Si Si Si O Si O O O Si O Si Si O Si Si O O Si O O Si O Si O O O O O O O Si Si O O O O Si O O O O O O Si O O Si O Hf O O O O Hf Hf O O Hf O O Hf O O Hf O Hf O O O O O Hf O Hf O O O O O O O Hf O O O Hf Hf Hf O O Hf O Hf Hf O O O Hf Hf Hf O O O O O O Hf Hf Hf O O Hf O O O O O O Hf O Mg Mg O O Zr Zr Mg Mg O O O O Zr O O O O Zr O", "tags": "00010111010101100110000000010110111000000010110111001100010111111011110112222121121122112121222212112222122121122112121222111122211211121111121211111111111111111111", "positions_angstrom": [[1.98, 3.914, 8.155], [7.871, 2.614, 8.273], [5.545, 5.747, 6.777], [5.017, 7.746, 10.367], [4.013, 0.08, 6.197], [2.303, 0.755, 12.523], [5.994, 5.387, 10.268], [1.932, 5.406, 11.343], [9.98, 6.447, 5.395], [7.475, 9.544, 13.403], [4.756, 4.007, 8.545], [3.738, 10.476, 17.513], [0.583, 4.335, 8.885], [6.01, 10.026, 11.0], [1.459, 3.495, 13.848], [0.914, 9.46, 9.135], [7.845, 2.907, 6.658], [3.368, 5.257, 10.605], [2.144, 10.41, 9.733], [8.814, 4.104, 6.137], [8.344, 1.584, 5.823], [6.611, 7.559, 8.454], [1.002, 4.284, 5.741], [5.262, 9.753, 6.813], [1.362, 9.98, 6.621], [8.335, 0.04, 6.345], [10.143, 5.045, 6.236], [0.429, 8.994, 16.04], [5.351, 8.254, 6.19], [5.697, 7.432, 14.801], [1.765, 1.927, 13.494], [2.798, 0.661, 8.449], [1.673, 6.854, 12.017], [6.397, 6.969, 10.008], [4.006, 1.007, 12.556], [9.176, 7.733, 6.034], [5.084, 4.227, 6.975], [10.095, 8.07, 7.33], [2.203, 3.553, 6.567], [0.196, 9.522, 7.686], [6.27, 3.27, 6.407], [4.989, 9.603, 8.4], [4.828, 2.436, 12.264], [9.394, 0.018, 7.6], [8.793, 0.84, 9.99], [4.671, 4.457, 10.065], [2.123, 1.965, 6.262], [8.364, 8.559, 14.366], [10.025, 9.344, 11.911], [8.774, 1.473, 12.624], [6.756, 10.362, 6.684], [8.835, 9.25, 5.416], [0.173, 8.22, 17.491], [6.793, 2.568, 17.9], [10.26, 2.956, 9.057], [2.582, 0.539, 6.849], [6.294, 7.138, 6.907], [3.364, 9.596, 10.413], [7.734, 7.048, 6.226], [-0.043, 3.666, 14.444], [8.175, 3.251, 10.732], [7.868, 2.739, 12.23], [6.378, 2.039, 12.492], [9.462, 9.32, 15.339], [1.744, 0.902, 10.981], [10.331, 5.324, 7.838], [4.676, 2.997, 10.779], [0.781, 5.146, 10.24], [8.822, 2.37, 9.521], [4.363, 3.585, 13.261], [3.7, 4.014, 6.159], [4.916, 9.319, 9.995], [5.166, 2.512, 19.805], [1.739, 7.503, 21.887], [5.236, 0.82, 23.414], [-0.012, 1.133, 21.588], [5.235, 3.627, 23.352], [8.771, 5.023, 19.336], [8.739, 2.252, 21.882], [5.226, 1.256, 18.199], [7.23, 7.785, 15.242], [1.736, 0.82, 23.409], [3.46, 3.85, 19.285], [0.22, 5.571, 17.755], [5.24, 8.88, 23.36], [5.239, 7.504, 21.891], [4.955, 6.552, 15.963], [1.807, 10.313, 19.35], [3.489, 10.168, 22.986], [1.783, 5.073, 19.678], [-0.01, 10.17, 22.984], [6.204, 3.777, 15.371], [3.488, 1.134, 21.594], [8.739, 6.067, 23.412], [5.234, 6.066, 23.414], [6.992, 8.912, 21.409], [8.28, 3.654, 15.141], [-0.012, 6.386, 21.592], [0.099, 3.911, 19.262], [5.134, 7.764, 19.709], [1.737, 6.066, 23.407], [3.488, 6.387, 21.592], [1.735, 3.627, 23.347], [6.988, 6.388, 21.599], [8.917, 5.195, 16.114], [3.482, 3.656, 21.397], [-0.014, 4.916, 22.976], [3.426, 5.32, 17.758], [-0.012, 8.907, 21.406], [3.374, 7.92, 17.659], [0.72, 8.222, 13.016], [3.484, 4.917, 22.978], [5.237, 2.252, 21.885], [8.838, 2.54, 19.584], [1.734, 7.828, 19.768], [6.99, 10.17, 22.99], [1.732, 2.486, 19.732], [1.737, 2.252, 21.878], [6.981, 9.148, 19.273], [1.741, 8.878, 23.356], [8.737, 3.628, 23.35], [-0.017, 3.658, 21.393], [1.863, 6.541, 18.272], [3.516, 9.208, 19.28], [10.379, 9.331, 19.318], [8.61, 10.3, 19.572], [6.986, 3.661, 21.399], [6.988, 1.137, 21.6], [8.74, 8.879, 23.364], [4.813, 8.784, 14.523], [3.55, 2.486, 17.763], [6.986, 4.917, 22.983], [6.954, 3.94, 19.306], [8.496, 1.285, 17.928], [8.888, 7.774, 19.594], [8.743, 0.821, 23.411], [5.217, 6.473, 18.095], [5.18, 5.025, 19.563], [0.597, 2.955, 17.532], [9.187, 7.414, 13.541], [8.689, 2.042, 16.101], [3.497, 8.91, 21.404], [7.948, 4.11, 13.119], [8.739, 7.506, 21.892], [5.781, 6.256, 13.658], [5.482, 9.93, 12.953], [3.315, 9.164, 15.985], [1.54, 10.176, 16.207], [5.223, 10.316, 19.63], [8.584, 6.356, 17.84], [4.635, 4.683, 14.853], [0.538, 4.386, 16.174], [7.692, 6.147, 12.611], [6.88, 10.536, 17.692], [6.839, 5.285, 17.757], [10.332, 0.398, 17.94], [6.944, 7.732, 17.86], [1.764, 1.207, 17.836], [2.4, 4.158, 15.053], [2.03, 9.784, 13.102], [7.589, 7.277, 11.022], [1.179, 7.947, 15.028], [8.377, 10.251, 11.573], [1.723, 4.282, 12.466]]}, "run_times": ["melt and quench of 2 cells with the learned potential PET-MAD, 64 runs (164 atoms): 2,145 to 4,724 s each on 4 vCPUs (AMD EPYC, Intel Xeon).", "r²SCAN relaxation, 127 runs (164 atoms): 98 to 1,416 s each on 16 vCPUs (AMD EPYC, Intel Xeon).", "HSE06 single point, 4 runs (164 atoms): 370 to 740 s each on 16 vCPUs (AMD EPYC, Intel Xeon)."]}